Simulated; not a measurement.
{"formula": "MgNi4Sn5", "space_group": "C2/m", "property": "electric field gradients and quadrupole couplings", "method": {"name": "r²SCAN", "program": "our DFT code", "known_error": "In our tests on 74 crystals, 83 quadrupole couplings of various elements lay typically 10% from the measured ones, and within 25% four times in five, though small ones can be far off."}, "notes": ["The gradients are for atoms at rest. Vzz is the tensor's principal value of largest size. A coupling is the size of eQVzz/h, for the isotope's tabulated quadrupole moment Q (Stone, IAEA, INDC(NDS)-0833, 2021). A site's number counts its element's sites in the structure's order.", "Spin–orbit coupling is left out, which can move the gradients at and beside Sn. In our tests it moved some heavy elements' by next to nothing, and Bi's in Bi₂Se₃ by over half.", "The remaining notes are on the crystal's structure and ground state.", "r²SCAN puts grey tin, the reference for Sn, about 0.1 eV per atom too far below white tin, the metal (against the real difference in Mehl et al., arXiv:2010.07168). So a metal's formation energy can be about 0.1 eV too high for each Sn atom, as our fit to measured intermetallics also finds, with a wide scatter. That changes its energy above the hull only where elemental Sn is a competing phase."], "caution": "Some of these results are doubtful; see the notes after them.", "values": {"sites": {"Mg": {"Vzz_1e21_V_per_m2": 2.04, "asymmetry": 0.19, "Vzz_axis": "at 74° to its shortest bond (to Ni)", "isotope": "25Mg", "quadrupole_coupling_size_MHz": 9.81, "highest_NQR_line_MHz": 2.92}, "Ni1": {"Vzz_1e21_V_per_m2": 0.79, "asymmetry": 0.28, "isotope": "61Ni", "quadrupole_coupling_size_MHz": 3.1, "highest_NQR_line_MHz": 1.57}, "Ni2": {"Vzz_1e21_V_per_m2": -1.38, "asymmetry": 0.65, "isotope": "61Ni", "quadrupole_coupling_size_MHz": 5.39, "highest_NQR_line_MHz": 2.88}, "Sn1": {"Vzz_1e21_V_per_m2": -13.1, "asymmetry": 0.67}, "Sn2": {"Vzz_1e21_V_per_m2": -7.36, "asymmetry": 0.48}, "Sn3": {"Vzz_1e21_V_per_m2": -11.5, "asymmetry": 0.52}}}, "structure": {"cell": {"a": 12.906, "b": 4.391, "c": 6.294, "beta": 91.61}, "sites": [["Mg", "2a", 0, 0, 0], ["Ni", "4i", 0.1658, 0, 0.752], ["Ni", "4i", 0.4924, 0, 0.2535], ["Sn", "2c", 0, 0, 0.5], ["Sn", "4i", 0.3313, 0, 0.5094], ["Sn", "4i", 0.3363, 0, 0.9892]], "relaxed_in": "r²SCAN", "starting_structure": "a calculated one from the Alexandria database"}, "ground_state": {"method": "r²SCAN", "program": "our DFT code", "energy_above_hull_meV_per_atom": 94, "magnetic_order": "none"}, "notes_on_the_results": {"notes": ["The gradient at Ni1 and Ni2 is less sure than the known error says. In our repeats of gradients over 0.3 × 10²¹ V/m² that passed our other checks, our DFT code's and VASP's sizes differed by over a quarter at 17 of 48 sites of Ni and 12 of 44 of Ir, against 4% of all others.", "At Ni1, Ni2, Sn1, Sn2 and Sn3, a coarser mesh of k-points may change the gradient by up to a quarter, or by 0.04 × 10²¹ V/m² where it is small."]}, "run_times": {"this_property": ["Our DFT code, r²SCAN single point with electric field gradients, 2 runs (10 atoms): 21 s (1,050 k-points) and 27 s (2,240 k-points) on 16 vCPUs (AMD EPYC)."]}}